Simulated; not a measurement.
{"formula": "AlRuF6", "space_group": "R-3", "property": "magnetocrystalline anisotropy and orbital moments", "method": {"name": "r²SCAN with spin–orbit coupling", "program": "dft", "known_error": "Our tests hardly cover such a crystal, and so don't give its error."}, "notes": ["These values belong to the calculated collinear order, which may well not be the real one, and another order would have others.", "With 4d and 5d ions we have set three insulators against measurements, whose sizes are uncertain by a factor of two or three. For SrRu₂O₆ and NaOsO₃ r²SCAN gave the measured easy axis, but a smaller size, by up to about five times, or fifteen with canting left out. For (NH₄)₂ReF₆, with rubidium standing in for its ammonium, it gave about twice the size that a powder's susceptibility suggests, and the other sign.", "The finest k-mesh has 512 points, with a smearing of 0.05 eV.", "The anisotropy is for 0 K, and includes the dipolar energy.", "The remaining notes are on the crystal's structure and ground state.", "r²SCAN can choose the wrong magnetic order, or give one to a crystal that really has none."], "caution": "Some of these results are doubtful; see the notes after them.", "values": {"anisotropy_constant_MJ_per_m3": -6.79, "anisotropy_energy_meV_per_magnetic_atom": -3.9, "easy_plane_at_right_angles_to": "c", "direction_is_clear_of_the_known_error": null, "spin_magnetisation_T": 0.13}, "structure": {"cell": {"a": 4.91, "c": 13.132}, "sites": [["Al", "3a", 0, 0, 0], ["Ru", "3b", 0, 0, 0.5], ["F", "18f", 0.0201, 0.3787, 0.7456]], "relaxed_in": "r²SCAN", "starting_structure": "a calculated one from the Alexandria database"}, "ground_state": {"method": "r²SCAN", "program": "dft", "energy_above_hull_meV_per_atom": 43, "magnetic_order": "ferromagnetic", "kind_of_order_is_decided_in_this_method": false}, "notes_on_the_results": {"notes": ["These values may be far off, even in sign, since it is an insulator whose Ru has 3 of one spin's d orbitals, and 2 of the other's, over 80% full.", "The anisotropy is from self-consistent runs with spin–orbit coupling, since second variation fails for it. In r²SCAN, without the coupling, the spin moments within atomic spheres are Ru 0.65 μB. Without spin–orbit coupling, and on a rough k-mesh, the gap is about 0.9 eV. With the coupling, the narrowest in the self-consistent runs is 0.84 eV.", "The spins come out lying in the plane at right angles to c. Along c they cost 3.88 meV per magnetic atom more, so K = −6.79 MJ/m³.", "No orbital moments are given, since they come from second variation, which fails for this crystal.", "The anisotropy field 2|K|/M would be 133.9 T, but no field, magnetic hardness or energy product is given as a value where μ₀M is under 0.2 T.", "The remaining notes are on the crystal's structure and ground state.", "The magnetic order is undecided, since the lowest states are too close to rank with confidence.", "Without a U, the gap in r²SCAN of a compound with moments on an open d shell can be several times too narrow.", "The ground state leaves out spin–orbit coupling, which is strong on Ru, and can change or remove the moments, and with them the order and any gap."]}, "run_times": {"this_property": ["r²SCAN single point with force-theorem magnetic anisotropy, stopped by an error (8 atoms, 196 k-points, spin-polarised): 11 s on 16 vCPUs (AMD EPYC).", "r²SCAN single point (8 atoms, 196 k-points, spin-polarised): 14 s on 4 vCPUs (AMD EPYC).", "pymatgen, Ewald sums of magnetic dipoles: 1 s on 4 vCPUs (AMD EPYC).", "r²SCAN+SOC single point, 4 runs (8 atoms): from 14 s (196 k-points) to 63 s (8×8×8 k-mesh) on 16 vCPUs (AMD EPYC), summing to 2.0 min.", "Together these used 36 vCPU-minutes."]}}